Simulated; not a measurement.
{"property": "how strain changes a hop's barrier", "host": "germanium", "formula": "Ge", "defect": "an interstitial Au", "symbol": "Au_i", "method": "Plane-wave PAW DFT, in a supercell of 256 sites with one k-point away from Γ, Gaussian smearing of 0.01 eV and no symmetry, at 0 K and without vibrations, dispersion or spin–orbit coupling. The starts are the lowest form and the highest saddle of the lowest path for long-range travel that a search with elastic bands had found in r²SCAN, without strain and with an older build. r²SCAN relaxed the atoms to 0.005 eV/Å without strain, and to 0.01 at each strain of the series. The saddle, to twice those forces, came from a minimum-mode search that tested its curvature and order once but not its ends, and was mostly followed by relaxations across that mode and our own Newton steps along it. HSE06 and PBEsol each moved the atoms again, without strain. Each method has its own lattice and elastic constants, and its cutoff's middle is 450 eV in r²SCAN, 390 eV in HSE06 and 390 eV in PBEsol. Each relaxed cell was searched for lower electronic states. A strained one starts from the unstrained structure and magnetic order, so another form may come lower under strain. Dipoles come from the stress less the perfect supercell's, averaged over the defect's own symmetry. Charged formation energies have Kumagai and Oba's correction, with r²SCAN's static permittivity and its slope in the strain. Their dipoles take the band edge's own slope, in place of the program's estimated offset. A barrier is a plain difference of energies.", "known_error": "This kind missed its check against measurements. The main methods missed five measured migration volumes, all small, by 93% of their mean size on average. Only one was in a host with a gap, germanium, where r²SCAN has the right sign but over twice the size. No saddle's anisotropy was checked. A migration volume can depend on the supercell's size, mostly in oxides and Ge. In r²SCAN a larger supercell changed 13 of 77 migration volumes by over 10% and 0.5 Å³, with a median of 19% among those. Ten of them were among the 32 in oxides, and two among the five in Ge.", "definitions": "Strain and stress are positive in tension. The conventional cell's a lies along x and its b in the plane of x and y, and tensors are listed as xx, yy, zz, yz, xz and xy. The elastic dipole is minus the formation energy's slope in the strain, with the atoms' chemical potentials fixed. The relaxation volume is that energy's slope in the pressure, where 1 Å³ is 6.24 meV/GPa. It's the crystal's change of volume at a fixed number of sites. An atom's listed neighbours are only its nearest, and may leave out bonds that are over about a tenth longer. A charged defect's values depend on where its electrons go, and have the Fermi level tied to the valence band's top unless they name the conduction band. Where a strain splits either edge, dipoles and slopes take its mean. Germanium's gap and conduction edge are taken at L, as in the real crystal, though a method can put Γ lower. The barrier is the saddle's energy over the lowest form's, which needn't lie beside it, and leaves out the defect's formation. The migration dipole is the saddle's less the mean over the lowest form's orientations, and a positive migration volume means that pressure raises the barrier. Under biaxial strain the crystal is a film on the named plane with a free face, and under uniaxial stress a bar along the named direction with free sides, both by linear elasticity. Slopes are for the printed orientation under each equivalent plane or direction. The series takes at each sign the one that lowers the energy most, as if the defect could turn, and does so for the form and the saddle separately, so it gives the easiest copy of this hop, which needn't be enough for long-range travel. The barrier's slopes hold only while a strain splits the lowest form's orientations by less than kT.", "notes": ["In this host relaxation volumes, and the slopes that follow from them, depend on the supercell's size. In r²SCAN a larger supercell changed 9 of 13 tested states' relaxation volumes in this host by 12 to 36%.", "This charge needn't be the stable one at a given Fermi level.", "The test that the saddle is of first order didn't settle."], "host_crystal": {"space_group": "Fd-3m", "a_b_c_Å": {"r²SCAN": [5.676, 5.676, 5.676], "HSE06": [5.686, 5.686, 5.686], "PBEsol": [5.676, 5.676, 5.676]}, "volume_per_atom_Å3": {"r²SCAN": 22.86, "HSE06": 22.98, "PBEsol": 22.85}, "bulk_modulus_GPa": {"r²SCAN": 72, "HSE06": 72, "PBEsol": 68}, "elastic_constants_in_r²SCAN_GPa": {"C11": 127, "C12": 44, "C44": 67}, "band_gap_eV": {"r²SCAN": 0.43, "HSE06": 0.74, "PBEsol": 0.09}, "gap_under_pressure_meV_per_GPa": {"r²SCAN": 46.5, "HSE06": 50.6, "PBEsol": 44.1}}, "lowest_form": {"charge": 1, "net_spin_μB": 0, "structure_in_r²SCAN": {"point_group_within_0.04_Å": "-3m", "in_words": "One Au lies between the sites, with 6 Ge at 2.55 Å.", "nearest_atoms_Å": ["Au 0.00 0.00 0.00", "Ge 0.77 0.77 -2.30", "Ge 0.77 -2.30 0.77", "Ge 2.30 -0.77 -0.77", "Ge -2.30 0.77 0.77", "Ge -0.77 2.30 -0.77", "Ge -0.77 -0.77 2.30"]}, "Bader_charges_and_volumes_in_r²SCAN": "Au -0.44 e and 21.9 Å³", "elastic_dipole_eV": {"r²SCAN": [10.7, 10.7, 10.7, -1.0, -1.0, -1.0], "HSE06": [10.4, 10.4, 10.4, -1.0, -1.0, -1.0], "PBEsol": [9.8, 9.8, 9.8, -0.9, -0.9, -0.9]}, "relaxation_volume_Å3": {"r²SCAN": 23.8, "HSE06": 23.0, "PBEsol": 23.2}, "relaxation_volume_with_the_Fermi_level_at_the_conduction_band_Å3": {"r²SCAN": 31.3, "HSE06": 31.1, "PBEsol": 30.2}}, "saddle": {"charge": 1, "net_spin_μB": 0, "structure_in_r²SCAN": {"point_group_within_0.04_Å": "mm2", "in_words": "One Au lies between the sites, with 4 Ge at 2.58 to 2.62 Å and 6 Ge at 2.84 to 2.96 Å.", "nearest_atoms_Å": ["Au 0.00 0.00 0.00", "Ge 1.44 1.52 -1.52", "Ge 1.44 -1.52 1.52", "Ge -1.56 1.49 1.49", "Ge -1.56 -1.49 -1.49", "Ge 2.84 0.00 0.00", "Ge -0.06 -2.90 0.01", "Ge -0.06 2.90 -0.01", "Ge -0.06 0.01 -2.90", "Ge -0.06 -0.01 2.90", "Ge -2.96 0.00 0.00"]}, "Bader_charges_and_volumes_in_r²SCAN": "Au -0.29 e and 20.8 Å³", "elastic_dipole_eV": {"r²SCAN": [9.4, 9.4, 9.4, -0.4, 0.0, 0.0], "HSE06": [9.1, 9.1, 9.1, 0.0, 0.0, 0.0], "PBEsol": [8.7, 8.7, 8.7, 0.0, 0.0, 0.0]}, "relaxation_volume_Å3": {"r²SCAN": 21.1, "HSE06": 20.2, "PBEsol": 20.4}, "relaxation_volume_with_the_Fermi_level_at_the_conduction_band_Å3": {"r²SCAN": 28.6, "HSE06": 28.3, "PBEsol": 27.5}}, "hop": {"largest_moves_between_its_ends": "Au by (0.0, 1.4, 1.4) Å", "barrier_eV": {"r²SCAN": 0.27, "HSE06": 0.18, "PBEsol": 0.15}, "migration_dipole_eV": {"r²SCAN": [-1.2, -1.2, -1.2, -0.4, 0.0, 0.0], "HSE06": [-1.2, -1.2, -1.2, 0.0, 0.0, 0.0], "PBEsol": [-1.2, -1.2, -1.2, 0.0, 0.0, 0.0]}, "migration_volume_Å3": {"r²SCAN": -2.7, "HSE06": -2.7, "PBEsol": -2.8}, "slopes_of_the_barrier": {"meV_per_%_of_biaxial_strain": {"(0 0 1), (0 1 0), (1 0 0)": {"r²SCAN": 16, "HSE06": 16, "PBEsol": 14}}, "meV_per_%_of_strain_under_uniaxial_stress": {"[1 1 0], [1 -1 0], [1 0 -1], [1 0 1]": {"r²SCAN": 8, "HSE06": 8, "PBEsol": 7}, "[0 1 1]": {"r²SCAN": 12, "HSE06": 8, "PBEsol": 7}, "[0 1 -1]": {"r²SCAN": 3, "HSE06": 8, "PBEsol": 7}}}, "classical_rates_with_an_assumed_prefactor_of_1e13_per_s": {"at_400_°C": "A method's barrier is under 3 kT, so such a rate doesn't apply."}}, "agreement_of_the_methods": "Each of the defect's volumes and slopes has 3 methods. Of the 7 that aren't close to zero, they agree on every sign, and their range is a median 4% of the largest size. With r²SCAN in a supercell of 440 sites with its own shape and k-point, the migration volume is -2.7 Å³ against -2.7, which differs by 0% of the host's volume per atom. Its dipole's components change by up to 0.0 eV and its principal values by 0.0, of at most 1.6. The barrier there is 0.25 eV against 0.27, a change of 7%.", "series_in_r²SCAN": {"hydrostatic_pressure": {"volume_change_%": [-1.5, 0.0, 1.5], "pressure_GPa": [1.12, 0.0, -1.04], "lowest_form": {"mean_distance_from_Au_to_its_6_nearest_Ge_Å": [2.538, 2.547, 2.555]}, "saddle": {"mean_distance_from_Au_to_its_5_nearest_Ge_Å": [2.641, 2.649, 2.657]}, "barrier_eV": [0.251, 0.27, 0.288]}, "biaxial_strain_on_(0 0 1)_unless_another_is_named": {"strain_%": [-2.0, -1.0, 0.0, 1.0, 2.0], "stress_GPa": [-3.03, -1.46, 0.0, 1.35, 2.52], "volume_change_per_unit_strain": 1.3, "lowest_form": {"mean_distance_from_Au_to_its_6_nearest_Ge_Å": [2.532, 2.539, 2.547, 2.554, 2.562]}, "saddle": {"mean_distance_from_Au_to_its_5_nearest_Ge_Å": [2.629, 2.639, 2.649, 2.659, 2.669]}, "barrier_eV": [0.223, 0.25, 0.27, 0.282, 0.285]}, "uniaxial_stress_along_[1 1 0]_unless_another_is_named": {"strain_%": [-1.0, 0.0, 1.0], "stress_GPa": [-1.42, 0.0, 1.34], "volume_change_per_unit_strain": 0.64, "lowest_form": {"direction": ["[1 1 0]", null, "[1 -1 0]"], "mean_distance_from_Au_to_its_6_nearest_Ge_Å": [2.545, 2.547, 2.552]}, "saddle": {"direction": ["[0 1 1]", null, "[0 1 -1]"], "mean_distance_from_Au_to_its_5_nearest_Ge_Å": [2.623, 2.649, 2.624]}, "barrier_eV": [0.261, 0.27, 0.275]}}, "run_times": ["r²SCAN relaxation and search for lower states of the perfect supercell, in the DFT code, 2 runs (256 to 440 atoms): 252 to 864 s each on 32 vCPUs (AMD EPYC).", "r²SCAN relaxation and search for lower states, in the DFT code, 2 runs (257 to 441 atoms): 556 to 4,000 s each on 32 vCPUs (AMD EPYC, Intel Xeon).", "r²SCAN relaxations and searches for lower states under strain of the perfect supercell, in the DFT code, 6 runs (256 atoms): 372 to 753 s each on 32 vCPUs (AMD EPYC).", "r²SCAN relaxations and searches for lower states under strain, in the DFT code (257 atoms): 4,222 s on 32 vCPUs (AMD EPYC).", "r²SCAN saddle search and search for lower states, in the DFT code, 2 runs (257 to 441 atoms): 1,293 to 6,490 s each on 32 vCPUs (AMD EPYC, Intel Xeon).", "r²SCAN saddle searches and searches for lower states under strain, in the DFT code (257 atoms): 5,307 s on 32 vCPUs (Intel Xeon).", "HSE06 relaxation and search for lower states of the perfect supercell, in the DFT code (256 atoms): 84 s on one H200.", "HSE06 relaxation and search for lower states, in the DFT code (257 atoms): 89 s on one H200.", "HSE06 saddle search and search for lower states, in the DFT code (257 atoms): 97 s on one H200.", "PBEsol relaxation and search for lower states of the perfect supercell, in the DFT code (256 atoms): 150 s on 32 vCPUs (AMD EPYC).", "PBEsol relaxation and search for lower states, in the DFT code (257 atoms): 312 s on 32 vCPUs (Intel Xeon).", "PBEsol saddle search and search for lower states, in the DFT code (257 atoms): 349 s on 32 vCPUs (Intel Xeon).", "r²SCAN relaxation and search for lower states, in the DFT code, in which at least one calculation stopped for want of memory (441 atoms): 1,541 s on 32 vCPUs (Intel Xeon)."]}